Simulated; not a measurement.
{"formula": "PbLu2S4", "space_group": "Pnma", "property": "relaxed structure and formation energy", "method": {"name": "r²SCAN", "program": "dft", "known_error": "On compounds other than oxides and halides in our tests, it missed measured formation enthalpies by 0.06 eV per atom and volumes by 1.6% on average. Its competing phases and elements may have used any of our builds. Put on one zero, their energies agreed within 0.13 meV per atom in nine of ten, but about one magnetic run in fifty ended in another state."}, "notes": ["The values with spin–orbit coupling rest on a further run, with no atom moved. All the others leave it out. In our tests on four compounds of Pb, formation energies lay 0.12 eV per atom below measured enthalpies on average without the coupling, and 0.03 below with it.", "The hull is built from a list of measured and predicted phases of these elements, in the same method. Most of those were relaxed by a learned potential and then loosely by DFT, which in a few left the potential's cell as it was.", "Without spin–orbit coupling, which lowers free atoms of Tl, Pb, Bi and Po, the cohesive energy is too high.", "A label such as Lu1 counts that element's sites, in the structure's order.", "The formation energy is relative to fcc Pb, hcp Lu (ferromagnetic in r²SCAN, unlike the real metal; the moments lower that metal by about 25 meV per Lu atom) and orthorhombic S₈.", "The gap in r²SCAN is typically 20 to 30% too narrow, by our tests.", "With spin–orbit coupling a gap in r²SCAN is usually too narrow, so it needn't be nearer the real one than the gap without."], "caution": "Some of these results are doubtful; see the notes after them.", "values": {"formation_energy_eV_per_atom": -1.861, "energy_above_hull_meV_per_atom": 0, "cohesive_energy_eV_per_atom": 5.19, "band_gap_eV": 2.39, "gap_is_direct": false, "least_direct_gap_eV": 2.62, "density_g_per_cm3": 6.91, "volume_Å3_per_atom": 23.53, "magnetic_order": "none", "formation_energy_with_spin_orbit_eV_per_atom": -1.818, "band_gap_with_spin_orbit_eV": 2.08, "least_direct_gap_with_spin_orbit_eV": 2.32, "dimensions_of_bonding": 3, "is_polar": false, "nearest_neighbours_Å": {"Lu–S": 2.65, "Pb–S": 2.99}, "neighbours": {"Pb": "8 S (7 at 2.99 to 3.13 and 1 at 3.58 Å)", "Lu1 and Lu2": "6 S at 2.65 to 2.73 Å [LuS₆ octahedron, angles 83 to 100°]", "S1, S2 and S3": "3 Lu at 2.65 to 2.73 Å and 2 Pb at 3.04 to 3.13 Å", "S4": "3 Lu at 2.65 Å and 2 Pb at 2.99 and 3.58 Å"}, "shortest_distances_of_other_pairs_Å": {"Pb–Lu": 3.79, "Pb–Pb": 3.89, "Lu–Lu": 3.89}, "lowest_mixture_of_other_formulas": [{"formula": "Lu2S3", "space_group": "Fddd", "share_of_atoms": 0.714, "formation_energy_eV_per_atom": -2.325, "structure_is_by_analogy": true}, {"formula": "PbS", "space_group": "Fm-3m", "share_of_atoms": 0.286, "formation_energy_eV_per_atom": -0.666, "structure_is_from": "the Materials Project"}], "energy_above_that_mixture_meV_per_atom": -10}, "measured": ["Measured on Lu2PbS4 (phase not stated): density 6.964 g/cm³ (orthorhombic, X-ray density)."], "structure": {"cell": {"a": 12.059, "b": 3.889, "c": 14.047}, "sites": [["Pb", "4c", 0.2525, 0.25, 0.1675], ["Lu", "4c", 0.0605, 0.25, 0.3858], ["Lu", "4c", 0.0859, 0.25, 0.9044], ["S", "4c", 0.0883, 0.25, 0.5732], ["S", "4c", 0.2973, 0.25, 0.8353], ["S", "4c", 0.3766, 0.25, 0.5323], ["S", "4c", 0.461, 0.25, 0.2827]], "relaxed_in": "r²SCAN", "before_relaxation": {"source": "a calculated one from the Materials Project", "space_group": "Pnma", "cell": {"a": 11.928, "b": 3.887, "c": 14.084}, "sites": [["Pb", "4c", 0.2392, 0.25, 0.1648], ["Lu", "4c", 0.059, 0.25, 0.3877], ["Lu", "4c", 0.0851, 0.25, 0.9014], ["S", "4c", 0.0892, 0.25, 0.5739], ["S", "4c", 0.2969, 0.25, 0.8346], ["S", "4c", 0.376, 0.25, 0.5297], ["S", "4c", 0.4697, 0.25, 0.2848]]}}, "notes_on_the_results": {"notes": ["DFT reaches this structure both by itself and after a learned potential has taken the relaxation's first steps. No distortion of lower symmetry was looked for, except any that an order of spins or orbitals brings, so the crystal may be unstable against one.", "Through its 8 S, Pb shares faces with 2 Pb and 2 Lu, edges with 5 Lu, and corners with 2 Pb and 8 Lu. Through its 6 S, Lu1 shares faces with 2 Pb, edges with 4 Lu, and corners with 6 Pb and 4 Lu (Lu–S–Lu 120 to 132°). Through its 6 S, Lu2 shares edges with 5 Pb and 4 Lu, and corners with 2 Pb and 4 Lu (Lu–S–Lu 120 to 132°).", "Learned potentials relaxed some other structures of this formula and put them higher, and DFT didn't calculate them. The nearest is in space group I4_1/amd, and is estimated to lie about 75 meV per atom higher.", "The relaxed crystal is itself among the listed phases, one from the Materials Project, and the Materials Project or the COD lists a sample in its space group.", "No moments survive from a start with parallel spins.", "The band gap is indirect, from Γ to the zone-boundary point k = (0, 0.5, 0). The least direct gap lies at Γ. Here k is in the reciprocal axes of the conventional cell.", "Its band edges weren't searched for again with spin–orbit coupling, so its gap with that may be too wide."]}, "run_times": {"relaxation_and_ground_state": ["r²SCAN single point, 3 runs (28 atoms): from 16 s (12 k-points) to 46 s (20 k-points, spin-polarised) on 4 vCPUs (AMD EPYC), summing to 1.8 min.", "r²SCAN relaxation, 4 runs (28 atoms): from 11 s (12 k-points, 5 steps) to 20 s (20 k-points, 6 steps) on 16 vCPUs (AMD EPYC), summing to 59 s.", "r²SCAN single point with band energies, 3 runs (28 atoms, 20 k-points): from 10 s (bands at 10 k-points) to 27 s (bands at 65 k-points) on 16 vCPUs (AMD EPYC), summing to 49 s.", "r²SCAN+SOC single point with band energies (28 atoms, 12 k-points, bands at 15 k-points): 49 s on 16 vCPUs (AMD EPYC).", "Together these used 49 vCPU-minutes."]}}